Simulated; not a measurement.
{"formula": "MgMn3Br8", "space_group": "R-3m", "property": "altermagnetism and spin splitting", "method": {"name": "r²SCAN+U+rVV10 (U = 1.7 eV on Mn)", "program": "dft", "known_error": "Its classing of a given order agreed with a second analysis for all 137 antiferromagnets in our tests, so it is as sure as the calculated order and structure."}, "notes": ["These values belong to the calculated collinear order, which may well not be the real one, and another order would have others.", "The remaining notes are on the crystal's structure and ground state.", "In our tests on five chlorides and bromides, the gap in r²SCAN with a U was up to 1.5 eV too narrow.", "r²SCAN+U+rVV10 can choose the wrong magnetic order, or give one to a crystal that really has none."], "structure": {"cell": {"a": 7.707, "c": 18.805}, "sites": [["Mg", "3a", 0, 0, 0], ["Mn", "9e", 0.5, 0, 0], ["Br", "6c", 0, 0, 0.2526], ["Br", "18h", 0.1655, 0.8345, 0.0803]], "relaxed_in": "r²SCAN+U+rVV10 (U = 1.7 eV on Mn)", "starting_structure": "a calculated one from the Alexandria database"}, "values": {"is_altermagnet": false, "largest_spin_moment_within_a_sphere_μB": 4.56}, "ground_state": {"method": "r²SCAN+U+rVV10", "program": "dft", "energy_above_hull_meV_per_atom": 0, "magnetic_order": "antiferromagnetic"}, "notes_on_the_results": {"notes": ["In the calculated order, spins are parallel out to 3.85 Å, and opposed in all of the Mn–Mn pairs at 6.65 Å and in none at 6.67 Å. The real crystal's pattern can be another.", "It isn't an altermagnet, since a translation takes one spin's atoms to the other's, which makes the two spins' bands the same at every k-point. None of the orders that were searched is one."]}}